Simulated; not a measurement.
{"formula": "C4H6O6Zn", "space_group": "P2_1/c", "property": "refractive index and optical absorption", "method": {"name": "r²SCAN+rVV10 by independent particles, moved to HSE06's gap, without excitons, local fields, phonons or spin–orbit coupling", "program": "dft", "known_error": "In our tests on 54 crystals with direct gaps over 1.2 eV, it missed the refractive index measured below the gap by 3% on average, while Abbe numbers were about a quarter too high, and absorption near the edge was often only half the measured."}, "notes": ["Local fields would lower the index and the absorption most for light polarised perpendicular to its layers. In our tests on four layered semiconductors, that index less the one within the layers was 0.2 to 0.6 too high, so a large birefringence may be half the real one, and a small one many times too small or of the wrong sign.", "Coordinates of k are in the reciprocal axes of the conventional cell.", "The remaining notes are on the crystal's structure and ground state.", "The gap in r²SCAN+rVV10 is typically 20 to 30% too narrow, by our tests."], "values": {"refractive_index_at_long_wavelengths": 1.72, "electronic_permittivity": 2.96, "refractive_index_at_589_nm": 1.76, "refractive_index_at_589_nm_by_polarisation": {"at 30° from a": 1.64, "along b": 1.81, "at 24° from c": 1.82}, "birefringence_at_long_wavelengths": 0.158, "birefringence_at_589_nm": 0.179, "abbe_number": 24, "onset_of_direct_absorption_at_1_per_μm_eV": 4.13, "onset_above_band_gap_eV": 0.0, "onset_of_direct_absorption_at_10_per_μm_eV": 4.13, "direct_absorption_at_589_nm_per_μm": 0, "efficiency_of_an_ideal_solar_cell_0.5_μm_thick_by_direct_absorption_percent": 0.0}, "structure": {"cell": {"a": 3.319, "b": 10.155, "c": 8.812, "beta": 95.94}, "sites": [["Zn", "2a", 0, 0, 0], ["H", "4e", 0.1684, 0.1308, 0.5645], ["H", "4e", 0.4478, 0.2084, 0.9231], ["H", "4e", 0.5248, 0.6773, 0.3923], ["C", "4e", 0.0854, 0.0558, 0.4794], ["C", "4e", 0.1627, 0.0804, 0.3191], ["O", "4e", 0.0524, 0.5084, 0.7234], ["O", "4e", 0.335, 0.1869, 0.288], ["O", "4e", 0.502, 0.1396, 0.0051]], "relaxed_in": "r²SCAN+rVV10", "starting_structure": "a measured one from the Crystallography Open Database"}, "ground_state": {"method": "r²SCAN+rVV10", "program": "dft", "energy_above_hull_meV_per_atom": 121, "magnetic_order": "none"}, "notes_on_the_results": {"notes": ["Every transition is moved up by 0.91 eV, which makes the least direct gap 4.13 eV, as in HSE06. That is also its band gap.", "The transition across r²SCAN+rVV10's least direct gap, at the zone-boundary point k = (0, 0.5, 0.5), is allowed: its Kane energy 2|p|²/m is 1.31 eV, as a mean over polarisations. Several states lie at each end, and the Kane energy is summed over those at one end.", "Some polarisation reaches 1 per μm at 4.13 eV, and at 4.63 eV all of them do, a spread of 0.50 eV. The first polarisation lies at 36° from a and the last at 37° from a, 73° apart.", "Up to 11 eV, the mean ε₂, smoothed, has 6 peaks, of which the lowest in energy and the most prominent are 1.9 at 4.2 eV, 2.4 at 5.3 eV, 1.9 at 8.8 eV and 2.3 at 9.6 eV.", "The onsets share the error of HSE06's gap. In our tests on crystals other than halides to which it gave 4 to 6 eV, HSE06 missed 14 measured band gaps by 0.4 eV on average, nearly always too narrow, and 28 edges of absorption by as much, either way."]}, "run_times": {"this_property": ["HSE06 single point with band energies (34 atoms, 20 k-points, bands at 10 k-points): 29 s on 16 vCPUs (AMD EPYC).", "r²SCAN+rVV10 single point with independent-particle optics, 2 runs (34 atoms, 56 k-points): 18 s (1 k-point for the optics, 47 empty bands) and 3.1 min (77 empty bands) on 16 vCPUs (AMD EPYC).", "Together these used 62 vCPU-minutes."]}}